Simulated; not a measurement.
{"formula": "NaTiVF6", "space_group": "C2/c", "property": "band gap", "method": {"name": "HSE06, without phonons or spin–orbit coupling", "program": "dft", "known_error": "In our tests on 44 magnetic insulators of 3d metals, HSE06 missed the measured gap, mostly an edge of absorption, by 0.7 eV on average, and was usually too wide."}, "notes": ["The least direct gap is taken within one spin.", "Excitations within a partly filled d shell can absorb light far below this gap.", "Coordinates of k are in the reciprocal axes of the conventional cell.", "The remaining notes are on the crystal's structure and ground state.", "The crystal's structure is within 0.1 Å of space group P-31c.", "r²SCAN+U can choose the wrong magnetic order, or give one to a crystal that really has none.", "With a U, an order of the d orbitals can distort a crystal far more than it really does."], "caution": "The crystal's structure or ground state is in some doubt; see the notes after the results.", "structure": {"cell": {"a": 5.394, "b": 9.384, "c": 9.399, "beta": 90.25}, "sites": [["Na", "4a", 0, 0, 0], ["Ti", "4e", 0, 0.3339, 0.25], ["V", "4e", 0, 0.6691, 0.25], ["F", "8f", 0.1435, 0.4937, 0.3602], ["F", "8f", 0.1642, 0.181, 0.3601], ["F", "8f", 0.1846, 0.1732, 0.8632]], "relaxed_in": "r²SCAN+U (U = 1.4 eV on Ti and 1 eV on V)", "starting_structure": "a calculated one from the Alexandria database"}, "values": {"band_gap_eV": 2.79, "gap_type": "between opposite spins", "valence_top_at": "Γ", "conduction_bottom_at": "zone-boundary point k = (0, 1, 0)", "least_direct_gap_eV": 3.34, "least_direct_gap_at": "zone-boundary point k = (0, 1, 0)", "sizes_of_the_largest_moments_within_atomic_spheres_μB": {"V": 2.27, "Ti": 0.72}}, "ground_state": {"method": "r²SCAN+U", "program": "dft", "energy_above_hull_meV_per_atom": 38, "band_gap_eV": 1.57, "magnetic_order": "ferrimagnetic", "kind_of_order_is_decided_in_this_method": false}, "notes_on_the_results": {"notes": ["The valence top is in the majority spin, and the conduction bottom in the other.", "The remaining notes are on the crystal's structure and ground state.", "The crystal's relaxation began in space group P-31c with 18 atoms in the primitive cell, and didn't keep that symmetry.", "The magnetic order is undecided, since the lowest states are too close to rank with confidence."]}, "run_times": {"this_property": ["HSE06 single point with band energies (18 atoms, 32 k-points, bands at 3 k-points, spin-polarised): 88 s on 16 vCPUs (Intel Xeon)."]}}